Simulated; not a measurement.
{"material": "amorphous As₂₄Ga₁₄Sb₁₄Se₄₈", "nominal_atomic_percent": {"As": 24.0, "Ga": 14.0, "Sb": 14.0, "Se": 48.0}, "how_its_cells_were_made": "A learned potential (a NEP) cooled 6 melts of about 100 atoms (starting temperature 1200 K) at 0.7 K/ps, under 0.3 GPa, and another, PET-MAD, annealed them. VASP, in r²SCAN+rVV10 without spin, then relaxed each glass's atoms and volume at 0 K. The melts were cooled under a load, which was chosen to bring six trial glasses near their measured densities. So fast a quench leaves more disorder than a real glass has, and the composition may really crystallise or unmix.", "cell": "Number 6 of 6. One cell's values scatter about the glass's.", "atoms_in_the_cell": {"As": 24, "Ga": 14, "Sb": 14, "Se": 48}, "structure": {"method": "A learned potential's quench, last relaxed in r²SCAN+rVV10 by our DFT code.", "cubic_cell_side_angstrom": 14.111, "positions_angstrom": {"As": [[14.01, 7.98, 2.29], [6.13, 0.38, 11.04], [7.96, 13.82, 8.53], [12.6, 10.2, 4.52], [0.01, 5.16, 9.13], [3.54, 5.12, 9.25], [1.7, 7.59, 11.15], [1.94, 11.56, 4.5], [3.24, 6.74, 1.08], [7.76, 2.09, 7.97], [2.68, 13.74, 5.42], [4.27, 13.73, 3.49], [0.24, 4.79, 0.26], [4.42, 13.88, 7.24], [13.24, 4.93, 2.49], [1.88, 5.3, 7.43], [0.34, 10.61, 6.13], [1.7, 4.51, 10.87], [8.89, 3.07, 9.9], [6.64, 12.97, 6.54], [0.92, 7.17, 0.2], [1.84, 7.43, 3.77], [6.65, 3.58, 11.12], [5.98, 1.64, 13.14]], "Ga": [[10.81, 11.23, 8.03], [10.47, 12.46, 0.15], [6.89, 7.21, 13.82], [4.0, 9.58, 12.73], [10.02, 5.25, 13.3], [8.93, 5.63, 9.81], [4.56, 12.62, 10.83], [3.78, 12.84, 0.18], [11.74, 0.81, 8.55], [10.99, 10.8, 10.93], [7.37, 4.63, 2.42], [10.22, 8.54, 13.76], [2.09, 1.43, 12.33], [12.68, 10.56, 0.17]], "Sb": [[12.93, 2.84, 11.82], [6.34, 7.54, 4.57], [8.95, 13.19, 3.63], [11.2, 7.57, 7.61], [0.17, 12.93, 2.89], [13.73, 2.47, 6.3], [2.68, 4.03, 1.24], [9.88, 4.32, 5.69], [9.47, 1.18, 11.88], [5.1, 2.11, 4.1], [5.35, 2.19, 9.25], [6.92, 10.69, 0.77], [3.72, 8.92, 6.79], [12.54, 2.28, 2.54]], "Se": [[0.53, 10.21, 1.53], [9.39, 12.23, 12.12], [1.83, 9.88, 11.7], [4.48, 7.11, 13.07], [1.0, 8.22, 6.02], [12.81, 12.87, 13.93], [8.82, 6.62, 7.61], [2.2, 3.0, 6.83], [12.06, 12.5, 4.39], [7.64, 4.93, 14.01], [1.19, 5.06, 3.83], [0.18, 1.66, 13.72], [3.76, 12.07, 8.61], [5.32, 5.54, 3.3], [11.08, 6.64, 0.78], [7.21, 0.76, 5.13], [10.5, 10.3, 1.38], [8.24, 8.61, 12.46], [0.54, 1.47, 3.94], [11.02, 2.1, 4.62], [6.66, 5.87, 10.51], [4.53, 9.42, 4.36], [11.88, 0.47, 11.01], [9.31, 5.51, 3.43], [2.62, 0.12, 1.77], [10.69, 9.75, 6.02], [11.29, 3.09, 8.4], [7.23, 11.34, 3.33], [2.55, 13.13, 12.22], [12.72, 11.49, 9.39], [1.41, 2.2, 10.14], [12.14, 9.18, 12.36], [3.8, 3.05, 13.02], [5.97, 13.68, 0.32], [9.42, 0.14, 1.36], [4.97, 6.74, 6.75], [10.83, 2.92, 13.58], [7.13, 8.32, 1.81], [9.38, 9.87, 9.35], [13.78, 0.2, 7.52], [6.7, 2.35, 2.15], [10.81, 5.99, 11.17], [5.72, 10.65, 11.53], [14.0, 7.55, 9.58], [10.08, 13.49, 7.31], [3.61, 7.51, 9.67], [4.13, 10.52, 0.92], [12.01, 5.87, 5.75]]}}, "density": {"method": "The volume that VASP's r²SCAN+rVV10 gave after the learned potential's quench.", "known_error": "It was about 4% under the measured density in 32 chalcogenide glasses and films.", "g_per_cm3": 4.89}, "thermal_conductivity": {"method": "Calculated by the harmonic theory of Allen and Feldman, in r²SCAN+rVV10 without spin, by our plane-wave PAW DFT code. That relaxed the cell's atoms again at its volume, to 0.003 eV/Å, and found its force constants by perturbation theory, at 420 eV and Γ. They were interpolated to 4×4×4 wavevectors, with the long-ranged forces of the Born charges. A mode's diffusivity sums its couplings to the others by the heat flux, and we gave that sum's delta function a Gaussian's standard deviation of 0.39 meV, which is four spacings of the lower half of the modes. The modes have Bose–Einstein statistics, and the structure is frozen at every temperature. Anharmonicity, the long free paths of sound waves, any electrons' heat and a film's interfaces are left out.", "known_error": "It usually reads low, and it failed its check on changes. For about 35 chalcogenide glasses and films at room temperature, it gave a median of about 0.75 of the measured value, and 0.6 to 1.15 for eight in ten. Most bulk selenides read about 0.7, as did Ge₂Sb₂Te₅, the best-measured film, while one laboratory's films and two Te-rich glasses mostly read high. It followed the changes among bulk Ge–Ga–Se glasses, but among like tellurides it did worse than assuming none. Other temperatures are unchecked, and many such glasses soften or crystallise below 600 K.", "at_300_k_w_per_m_k": 0.18, "along_x_y_and_z_at_300_k_w_per_m_k": [0.161, 0.197, 0.183], "by_temperature_w_per_m_k": {"100 K": 0.16, "150 K": 0.171, "200 K": 0.176, "250 K": 0.179, "300 K": 0.18, "400 K": 0.182, "500 K": 0.182, "600 K": 0.183}}, "dielectric_response": {"method": "Perturbation theory in r²SCAN+rVV10 by our DFT code, on one shifted k-point, with the ions' part from the harmonic modes at Γ. One soft mode can dominate that part in a cell.", "known_error": "These weren't checked against measurements, and defect levels in a quenched cell's gap can inflate them. In 99 chalcogenide cells the electronic constant was a median 6% above that of a method in VASP, and the static one 9%. In this cell, the program warned that the k-points may be too few for this response.", "electronic_dielectric_constant": 10.5, "static_dielectric_constant": 23.1, "mean_born_charges_e": {"As": 0.55, "Ga": 2.58, "Sb": 3.04, "Se": -1.91}}, "run_times": ["r²SCAN+rVV10 relaxation, perturbation theory with a field and Allen–Feldman sums in our DFT code (100 atoms): 3,647 s on 16 vCPUs (AMD EPYC)."]}